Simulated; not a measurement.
{"formula": "LiBC", "space_group": "P6_3/mmc", "property": "shifts of the vibrations at Γ with pressure", "method": {"name": "harmonic modes at Γ, from force constants by perturbation theory in r²SCAN, in cells with 2% less and more volume, with the shape and atoms relaxed", "program": "The DFT code, with our own scripts for the modes and their slopes", "known_error": "In our tests on 14 insulators without moments, half of 62 measured slopes, all under 10 cm⁻¹ per GPa, were met within 0.4, and nine in ten within 1.1."}, "notes": ["A Grüneisen parameter is −d ln ν/d ln V, and a slope is that times the frequency over the bulk modulus, both at zero pressure and 0 K.", "Polar modes are taken at their transverse frequencies.", "In our tests, two codes' Grüneisen parameters differed by up to 0.15 for lines above 170 cm⁻¹, and mostly by up to 0.4 for those from 90 to 150, and none under 90 was compared."], "values": {"highest_mode_slope_cm-1_per_GPa": 6.2, "highest_mode_gruneisen_parameter": 0.67, "least_gruneisen_parameter_of_modes_from_50_cm-1": 0.14, "modes": [{"frequency_cm-1": 178, "symmetry": "E2g", "allowed_in": "Raman", "gruneisen_parameter": 2.01, "slope_cm-1_per_GPa": 2.8, "kinetic_energy_and_motion": "C 53%, B 47%"}, {"frequency_cm-1": 308, "symmetry": "B1g", "allowed_in": "neither Raman nor infrared", "gruneisen_parameter": 1.58, "slope_cm-1_per_GPa": 3.8, "kinetic_energy_and_motion": "C 56%, B 44%"}, {"frequency_cm-1": 309, "symmetry": "E2u", "allowed_in": "neither Raman nor infrared", "gruneisen_parameter": 2.02, "slope_cm-1_per_GPa": 4.8, "kinetic_energy_and_motion": "Li 100%"}, {"frequency_cm-1": 359, "symmetry": "E1u", "allowed_in": "infrared", "gruneisen_parameter": 1.98, "slope_cm-1_per_GPa": 5.5, "kinetic_energy_and_motion": "Li 77%"}, {"frequency_cm-1": 403, "symmetry": "A2u", "allowed_in": "infrared", "gruneisen_parameter": 2.64, "slope_cm-1_per_GPa": 8.2, "kinetic_energy_and_motion": "Li 74%, C 23%"}, {"frequency_cm-1": 525, "symmetry": "B2u", "allowed_in": "neither Raman nor infrared", "gruneisen_parameter": 1.36, "slope_cm-1_per_GPa": 5.5, "kinetic_energy_and_motion": "Li 100%"}, {"frequency_cm-1": 822, "symmetry": "A2u", "allowed_in": "infrared", "gruneisen_parameter": 0.14, "slope_cm-1_per_GPa": 0.9, "kinetic_energy_and_motion": "B 60%, C 36%"}, {"frequency_cm-1": 843, "symmetry": "B1g", "allowed_in": "neither Raman nor infrared", "gruneisen_parameter": 0.28, "slope_cm-1_per_GPa": 1.8, "kinetic_energy_and_motion": "B 56%, C 44%"}, {"frequency_cm-1": 1175, "symmetry": "E1u", "allowed_in": "infrared", "gruneisen_parameter": 0.65, "slope_cm-1_per_GPa": 5.9, "kinetic_energy_and_motion": "B 53%, C 47%; stretches B–C"}, {"frequency_cm-1": 1183, "symmetry": "E2g", "allowed_in": "Raman", "gruneisen_parameter": 0.67, "slope_cm-1_per_GPa": 6.2, "kinetic_energy_and_motion": "B 53%, C 47%; stretches B–C"}], "bulk_modulus_GPa": 129, "percent_change_of_axes_for_1_percent_of_volume": {"a": 0.18, "c": 0.64}}, "structure": {"cell": {"a": 2.74, "c": 7.003}, "sites": [["Li", "2a", 0, 0, 0], ["B", "2c", "1/3", "2/3", 0.25], ["C", "2d", "1/3", "2/3", 0.75]], "relaxed_in": "r²SCAN", "starting_structure": "a calculated one from the Materials Project"}, "measured": ["The measured highest infrared-active phonon that isn't an LO mode is 1174 cm⁻¹, at room temperature, by infrared reflectivity, on a pressed powder pellet (Hlinka et al., arXiv:cond-mat/0309066, 2003).", "A measured frequency includes anharmonicity, which a harmonic one leaves out, and a mode that the measurement doesn't see can lie higher."], "ground_state": {"method": "r²SCAN", "program": "dft", "energy_above_hull_meV_per_atom": 0, "magnetic_order": "none"}, "notes_on_the_results": {"notes": ["A separate calculation of its harmonic spectrum, by frozen waves, found no imaginary mode at its own wavevectors.", "The remaining notes are on the crystal's structure and ground state.", "At its size, the gap in r²SCAN is typically 20 to 40% too narrow, by our tests, and can be under half the real one."]}, "run_times": {"this_property": ["r²SCAN relaxation in a fixed cell, 5 runs (6 atoms, 1,176 k-points, 1 step): 6 to 7 s each on 4 vCPUs (AMD EPYC), summing to 34 s.", "r²SCAN DFPT Γ-point phonons with their ground state, 3 runs (6 atoms, 400 k-points): 23 to 33 s each on 4 vCPUs (Intel Xeon), summing to 80 s.", "Together these used 7.6 vCPU-minutes."]}}